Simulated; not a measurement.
{"formula": "Sr2IrAuN", "space_group": "P4/mmm", "property": "Mössbauer parameters", "of": {"nucleus": "197Au"}, "method": {"name": "r²SCAN", "program": "dft", "known_error": "Those of linear gold(I) were 11 to 38% too small, and those of square-planar gold(III) up to 1.9 mm/s off, most of all where the measured one is near zero."}, "notes": ["Spin–orbit coupling is left out, which can move the gradients at and beside Ir and Au. In our tests it moved some heavy elements' by next to nothing, and Bi's in Bi₂Se₃ by over half.", "The line was fitted to shifts from −1.47 to +2.45 mm/s, so one outside that range may be further off."], "structure": {"cell": {"a": 5.418, "c": 3.759}, "sites": [["Sr", "2e", 0, 0.5, 0.5], ["Ir", "1a", 0, 0, 0], ["Au", "1c", 0.5, 0.5, 0], ["N", "1b", 0, 0, 0.5]], "relaxed_in": "r²SCAN", "starting_structure": "a calculated one from the Open Quantum Materials Database"}, "values": {"sites": {"Au": {"isomer_shift_mm_per_s": null, "quadrupole_splitting_mm_per_s": -0.63, "Vzz_1e21_V_per_m2": -5.9, "asymmetry": 0, "Vzz_axis": "along c"}}}, "ground_state": {"method": "r²SCAN", "program": "dft", "energy_above_hull_meV_per_atom": 0, "magnetic_order": "none"}, "notes_on_the_results": {"notes": ["The parameters are for atoms at rest. Velocities are for the γ ray of 77.3 keV. The splitting has the sign of eQVzz, for the ground level's tabulated quadrupole moment Q of +547 mb (Stone, IAEA, INDC(NDS)-0833, 2021).", "At Au the isomer shift comes out as +7.22 mm/s.", "At Au, a coarser mesh of k-points changes the quadrupole splitting by 0.09 mm/s.", "By Löwdin's projections in the DFT code, Au's d orbitals hold 9.73 electrons, and dxy + dx²−y² − (dxz + dyz)/2 − dz² is +0.01, with z along the axis of Vzz. These counts move charge from anions to cations, so they compare only between sites with like neighbours, and to about 0.03 electron. A positive imbalance makes Vzz more positive, but uneven p orbitals, which aren't counted, often outweigh it.", "The isomer shift is against a source in Pt, from the density at the nucleus by a straight line that is fitted to the measured shifts of 12 sites. It misses those by nearly a fifth of their range, so the shift isn't given as a value."]}, "run_times": {"this_property": ["r²SCAN single point with electric field gradients (5 atoms, 3,564 k-points): 25 s on 4 vCPUs (Intel Xeon).", "r²SCAN single point with electric field gradients on a coarser k-mesh as a check (5 atoms, 1,764 k-points): 11 s on 4 vCPUs (AMD EPYC).", "r²SCAN single point (5 atoms, 784 k-points): 12 s on 4 vCPUs (AMD EPYC).", "Together these used 3.2 vCPU-minutes."]}}